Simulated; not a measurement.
{"formula": "Mg2Pd2Pt3", "space_group": "C2/m", "property": "relaxed structure and formation energy", "method": {"name": "r²SCAN", "program": "our DFT code", "known_error": "On alloys and other crystals with few anions or none in our tests, it missed measured formation enthalpies by 0.05 eV per atom and volumes by 1.5% on average. Its competing phases and elements may have used any of our builds. Put on one zero, their energies agreed within 0.13 meV per atom in nine of ten, but about one magnetic run in fifty ended in another state."}, "notes": ["A learned potential took the relaxation's first steps, and DFT finished it. No distortion of lower symmetry was looked for, except any that an order of spins or orbitals brings, so the crystal may be unstable against one.", "The values with spin–orbit coupling rest on a further run, with no atom moved. All the others leave it out. In our tests on six compounds, our DFT code and VASP differed by 0.01 eV per atom on average in the coupling's effect on the formation energy.", "The hull is built from a list of measured and predicted phases of these elements, in the same method. Most of those were relaxed by a learned potential and then loosely by DFT, which in a few left the potential's cell as it was.", "In our tests the cohesive energies of 22 transition metals missed by 0.4 eV per atom on average, and a compound carries its elements' errors in proportion.", "The states at the Fermi level are averaged over about 0.1 eV.", "A label such as Pt1 counts that element's sites, in the structure's order.", "The formation energy is relative to hcp Mg, fcc Pd (ferromagnetic in r²SCAN, unlike the real metal; the moments lower that metal by about 10 meV per Pd atom) and fcc Pt.", "Our list of phases has no other structure of this formula, so none was compared."], "structure": {"cell": {"a": 8.629, "b": 4.011, "c": 6.307, "beta": 99.97}, "sites": [["Mg", "4i", 0.2945, 0, 0.8437], ["Pd", "4i", 0.4192, 0, 0.2797], ["Pt", "2a", 0, 0, 0], ["Pt", "4i", 0.1382, 0, 0.4276]], "relaxed_in": "r²SCAN", "before_relaxation": {"source": "a calculated one from the Alexandria database", "space_group": "C2/m", "cell": {"a": 8.705, "b": 4.046, "c": 6.359, "beta": 100.04}, "sites": [["Mg", "4i", 0.294, 0, 0.8434], ["Pd", "4i", 0.4195, 0, 0.2797], ["Pt", "2a", 0, 0, 0], ["Pt", "4i", 0.1385, 0, 0.4277]]}}, "values": {"formation_energy_eV_per_atom": -0.558, "energy_above_hull_meV_per_atom": 51, "cohesive_energy_eV_per_atom": 4.65, "band_gap_eV": 0.0, "states_at_fermi_level_per_eV_per_atom": 0.66, "unenhanced_sommerfeld_coefficient_mJ_per_K2_per_mol_of_atoms": 1.55, "density_g_per_cm3": 13.08, "volume_Å3_per_atom": 15.36, "magnetic_order": "none", "formation_energy_with_spin_orbit_eV_per_atom": -0.541, "band_gap_with_spin_orbit_eV": 0.0, "states_at_fermi_level_with_spin_orbit_per_eV_per_atom": 0.59, "dimensions_of_bonding": 3, "is_polar": false, "nearest_neighbours_Å": {"Pt–Pt": 2.7, "Mg–Pd": 2.72, "Mg–Pt": 2.73}, "neighbours": {"Mg": "4 Pd (1 at 2.72, 2 at 2.74 and 1 at 2.77 Å), 6 Pt at 2.73 to 2.88 Å and 2 Mg at 3.00 Å [cuboctahedron]", "Pd": "4 Mg (1 at 2.72, 2 at 2.74 and 1 at 2.77 Å), 7 Pt at 2.74 to 2.84 Å and 1 Pd at 2.89 Å [cuboctahedron]", "Pt1": "6 Mg (4 at 2.74 and 2 at 2.88 Å), 2 Pt at 2.75 Å and 4 Pd at 2.84 Å [cuboctahedron]", "Pt2": "4 Pt (1 at 2.70, 1 at 2.75 and 2 at 2.82 Å), 3 Mg (1 at 2.73 and 2 at 2.76 Å) and 5 Pd (1 at 2.74, 2 at 2.80 and 2 at 2.83 Å) [cuboctahedron]"}, "lowest_mixture_of_other_formulas": [{"formula": "MgPt3", "space_group": "Pm-3m", "share_of_atoms": 0.571, "formation_energy_eV_per_atom": -0.625, "structure_is_from": "the Materials Project"}, {"formula": "MgPd2", "space_group": "Pnma", "share_of_atoms": 0.429, "formation_energy_eV_per_atom": -0.587, "structure_is_from": "the Materials Project"}], "energy_above_that_mixture_meV_per_atom": 51}, "notes_on_the_results": {"notes": ["No lower state came from starting with parallel or opposed spins."]}, "run_times": {"relaxation_and_ground_state": ["The learned potential PET-MAD, first guess at the structure, which DFT may not use (7 atoms): 12 s on 4 vCPUs (AMD EPYC).", "Our DFT code, r²SCAN single point, 9 runs (7 atoms): from 12 s (300 k-points, light settings) to 23 s (784 k-points) on 4 vCPUs (AMD EPYC), summing to 2.6 min.", "Our DFT code, r²SCAN single point, 3 runs (14 atoms, spin-polarised, light settings): from 12 s to 16 s (both of those: 150 k-points) on 16 vCPUs (AMD EPYC), summing to 41 s.", "Our DFT code, r²SCAN relaxation (7 atoms, 400 k-points, 7 steps): 12 s on 16 vCPUs (AMD EPYC).", "Our DFT code, r²SCAN single point with band energies (7 atoms, 480 k-points, bands at 516 k-points): 12 s on 16 vCPUs (AMD EPYC).", "Our DFT code, r²SCAN single point with density of states (7 atoms, 192 k-points, 1,536-point k-mesh for the density of states): 9 s on 16 vCPUs (AMD EPYC).", "Our DFT code, r²SCAN+SOC single point with density of states (7 atoms, 192 k-points, 1,536-point k-mesh for the density of states): 31 s on 16 vCPUs (AMD EPYC).", "Together these used 39 vCPU-minutes."]}}